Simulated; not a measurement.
{"material": "amorphous SiO₂/largely crystalline HfO₂ with an oxide layer of U, at 3.6×10¹⁴ cations/cm²", "family": "thinner and thicker dipole layers between amorphous silica and largely crystalline hafnia", "design": {"dopant": "U", "codopant": null, "share": 50, "cations": 4}, "added_cations_1e14_per_cm2": {"U": 3.63}, "method": "Learned potentials made this structure. NEP89 quenched the two films, and PET-MAD relaxed them, and then, with every mass set to 25 u, melted the middle of the stack at 5000 K, held it at 3200 K for 4.5 ps, cooled it to 1400 K in 9 ps and then to 100 K, and relaxed it. r²SCAN at 500 eV (PAW, Γ point, dipole correction) then relaxed it for up to 12 steps, towards 0.12 eV/Å. Atoms tagged 0 stayed where the potentials put them, and those tagged 2 moved as one body. The undoped stacks' and crystalline oxides' values were calculated beforehand in the DFT code, with the same PAW files. A threshold shift is the vacuum step of a blank, which is the same stack with a layer of HfO₂, less this stack's. The blank's layer has as many cations as this one. What HSE06 adds to the blank is taken from a blank with eight. No cell was tested for whether bonds still join the silica to the hafnia.", "check_against_measurements": "At this dose the method failed its check. With La, Al and Y, mean shifts from the blank were 0.165 V off, where predicting no shift gives 0.166, though the three came out in the measured order. From the stack with no layer, which wasn't the check's zero, they were 0.05 V off. The measured values were interpolated or scaled from other doses, and the other elements and quantities are unchecked at this one. No measured shift was compared for U.", "limits": "There is no silicon channel, gate metal or fixed charge, and the layer was put at the interface by hand. The potentials have no explicit long-range electrostatics. PET-MAD's energies favour large dipoles more than r²SCAN's do, so it probably exaggerates differences between layers. The slab's free faces can set its gap. The melt's height is fixed by an assumed volume for each oxide, which the added thickness mostly repeats.", "note": "This is one small glass. Its step scatters from glass to glass by 0.6 to 1.2 V, depending on the layer, so only the mean of many is a prediction. A state's shares are as the DFT code divides it among the atoms, and another division would give other shares.", "zero_of_the_shifts": "The blank only adds HfO₂ to HfO₂, which should shift nothing, yet its vacuum step lies 0.21 ± 0.05 V from that of the stack with no layer, for an unknown cause. So the zero of these shifts is unsure by about that much, and those from the blank were mostly more negative than the measured ones.", "threshold_shift_of_all_cells_V": {"mean": -0.295, "standard_error": 0.068, "cells": 122, "mean_from_the_stack_with_no_layer": -0.094}, "left_out_of_the_mean_because": "the gap was under 0.2 eV", "r2SCAN": {"vacuum_step_hafnia_less_silica_eV": -3.276, "slab_gap_eV": 0.054, "highest_filled_state_shares": {"O": 0.95, "Si": 0.04, "Hf": 0.0, "U": 0.01}, "lowest_empty_state_shares": {"O": 0.09, "Si": 0.0, "Hf": 0.0, "U": 0.9}, "threshold_shift_V": 2.054, "largest_force_left_eV_per_angstrom": 0.125, "dopants": {"U": {"effective_coordination_number": 4.13, "oxygen_bond_angstrom": 2.005, "share_of_its_oxygens_on_Si": 0.39, "share_of_its_oxygens_on_Hf": 0.5}}, "Si_O_Si_bridges": 43, "oxygens_on_one_Si": 12, "O_O_bonds": 0}, "structure_from_the_learned_potentials": {"cell_angstrom": [10.5, 10.5, 29.0], "elements": "O O Si O Si O Si O O O O Si O Si O O Si O O O O O O Si O O O O Si O O O Si Si Si O O Si O O Si O Si O O Si Si O O Si O Si Si O Si Si O O O O O O O O O O O Si O O Si Si Hf O O Hf O Hf Hf O O O O O O Hf O Hf O O O O O Hf Hf O Hf Hf O O Hf Hf O O Hf Hf Hf O O Hf O Hf O O O O O O Hf Hf O O O Hf O Hf O O O O O O O O O O O O Hf O O O Hf Hf O O O U O O O O O U U O O O O U", "tags": "1110001100010010101011111100111101111010010011000101000010111001101101012222221122122222112122221221112112112121112222121212112111211111211211211111111111111111", "positions_angstrom": [[7.151, 3.515, 10.928], [2.999, 5.615, 10.409], [0.325, 6.316, 11.228], [10.055, 2.446, 9.256], [4.059, 4.326, 6.306], [10.076, 6.903, 8.098], [3.008, 6.587, 11.652], [5.553, 2.059, 9.324], [9.13, 8.247, 6.22], [6.52, 6.773, 8.061], [8.006, 0.011, 6.152], [4.461, 9.224, 11.021], [5.602, 4.932, 6.241], [1.937, 6.441, 5.999], [0.941, 7.327, 10.065], [5.473, 0.71, 6.889], [7.427, 3.026, 12.441], [7.048, 4.171, 8.293], [6.929, 6.99, 12.482], [9.766, 10.467, 8.005], [9.001, 0.354, 10.43], [5.594, 8.365, 10.22], [4.011, 0.031, 10.188], [4.018, 1.525, 9.561], [3.39, 2.78, 10.321], [9.554, 6.98, 11.969], [3.003, 5.303, 5.46], [2.064, 6.485, 7.624], [8.797, 0.282, 12.016], [8.811, 3.659, 13.119], [1.665, 3.934, 9.181], [4.145, 6.179, 12.837], [3.913, 1.186, 6.733], [8.173, 7.765, 11.722], [6.201, 3.554, 9.562], [6.329, 3.553, 13.565], [9.706, 6.21, 17.774], [9.46, 9.825, 6.515], [5.004, 4.571, 9.788], [7.665, 1.368, 8.346], [1.809, 9.397, 6.256], [8.029, 7.695, 10.1], [6.841, 5.403, 7.238], [6.835, 9.361, 8.265], [8.203, 9.295, 12.274], [0.537, 3.407, 10.163], [6.793, 7.977, 9.12], [0.389, 10.054, 5.731], [3.007, 0.001, 6.023], [6.383, 8.088, 16.622], [3.948, 2.685, 6.014], [3.326, 4.29, 9.45], [1.074, 7.456, 8.459], [0.328, 6.162, 5.694], [9.141, 1.09, 9.021], [9.542, 6.713, 6.572], [7.838, 8.718, 16.238], [3.537, 4.511, 7.787], [4.752, 9.861, 12.503], [4.82, 1.009, 14.558], [10.398, 4.813, 10.778], [3.166, 1.264, 8.178], [1.465, 8.93, 7.819], [2.485, 0.885, 13.029], [3.284, 8.134, 11.279], [2.218, 7.992, 5.494], [10.243, 0.535, 12.738], [3.8, 0.063, 13.66], [8.254, 5.712, 6.458], [0.933, 2.489, 11.467], [6.946, 0.243, 7.395], [1.017, 1.58, 12.798], [9.837, 8.7, 23.102], [2.833, 2.202, 21.533], [8.082, 4.606, 23.529], [8.085, 0.792, 22.014], [9.831, 2.204, 21.53], [4.584, 0.792, 22.017], [2.848, 8.19, 16.063], [8.031, 0.978, 19.865], [2.833, 7.45, 21.517], [1.085, 9.844, 23.534], [9.772, 8.856, 17.794], [8.088, 9.848, 23.535], [9.835, 4.923, 21.714], [6.335, 8.701, 23.106], [6.333, 10.177, 21.725], [1.086, 6.038, 21.997], [8.396, 3.481, 19.199], [8.081, 6.255, 19.842], [4.581, 9.848, 23.54], [2.982, 9.132, 17.79], [9.84, 7.45, 21.514], [2.835, 3.456, 23.115], [6.334, 3.459, 23.11], [8.082, 2.162, 23.486], [2.662, 2.294, 19.234], [9.833, 3.456, 23.112], [9.836, 10.177, 21.718], [1.312, 6.673, 16.141], [2.981, 7.839, 19.433], [7.932, 5.052, 18.114], [4.586, 2.16, 23.49], [9.783, 5.668, 14.816], [6.15, 7.826, 19.527], [1.085, 0.791, 22.012], [9.897, 2.168, 19.418], [1.098, 6.257, 19.693], [1.084, 7.402, 23.473], [9.818, 7.601, 19.409], [1.085, 4.6, 23.53], [1.303, 5.193, 17.943], [4.708, 5.403, 15.581], [4.562, 8.875, 19.98], [6.335, 4.924, 21.709], [8.087, 7.408, 23.468], [6.33, 2.203, 21.53], [2.836, 4.92, 21.716], [4.628, 5.161, 17.614], [8.085, 6.041, 21.995], [0.834, 3.548, 19.183], [4.586, 4.605, 23.531], [8.049, 8.802, 19.585], [2.834, 8.699, 23.105], [1.09, 1.006, 19.921], [8.076, 10.115, 18.04], [1.08, 2.157, 23.487], [4.646, 6.302, 19.748], [3.182, 9.347, 14.526], [7.677, 1.41, 12.423], [6.337, 7.453, 21.516], [1.096, 8.791, 19.524], [3.052, 4.08, 18.214], [2.257, 1.264, 17.682], [9.793, 0.875, 17.874], [6.831, 1.298, 17.599], [4.588, 7.407, 23.468], [6.42, 6.672, 17.624], [6.444, 2.287, 19.331], [2.834, 10.175, 21.721], [4.952, 3.117, 16.536], [4.581, 1.656, 19.696], [4.585, 6.039, 21.995], [1.1, 10.159, 17.947], [7.852, 4.013, 16.336], [6.122, 9.14, 17.871], [1.541, 6.38, 12.344], [5.768, 6.156, 14.002], [0.265, 3.929, 16.608], [7.977, 1.705, 15.061], [9.851, 8.499, 14.234], [1.062, 9.216, 16.134], [0.681, 2.554, 14.099], [6.282, 2.274, 15.554], [9.678, 3.682, 14.966], [6.082, 4.193, 18.653], [7.247, 6.408, 15.073], [3.119, 6.579, 17.72], [5.113, 7.97, 15.651], [9.963, 7.616, 15.773]]}, "structure_after_r2SCAN": {"cell_angstrom": [10.5, 10.5, 29.0], "elements": "O O Si O Si O Si O O O O Si O Si O O Si O O O O O O Si O O O O Si O O O Si Si Si O O Si O O Si O Si O O Si Si O O Si O Si Si O Si Si O O O O O O O O O O O Si O O Si Si Hf O O Hf O Hf Hf O O O O O O Hf O Hf O O O O O Hf Hf O Hf Hf O O Hf Hf O O Hf Hf Hf O O Hf O Hf O O O O O O Hf Hf O O O Hf O Hf O O O O O O O O O O O O Hf O O O Hf Hf O O O U O O O O O U U O O O O U", "tags": "1110001100010010101011111100111101111010010011000101000010111001101101012222221122122222112122221221112112112121112222121212112111211111211211211111111111111111", "positions_angstrom": [[7.221, 3.426, 10.833], [3.02, 5.602, 10.402], [0.361, 6.264, 11.203], [10.055, 2.446, 9.256], [4.059, 4.326, 6.306], [10.076, 6.903, 8.098], [3.015, 6.582, 11.633], [5.544, 2.036, 9.296], [9.13, 8.247, 6.22], [6.52, 6.773, 8.061], [8.006, 0.011, 6.152], [4.465, 9.188, 10.964], [5.602, 4.932, 6.241], [1.937, 6.441, 5.999], [0.951, 7.302, 10.068], [5.473, 0.71, 6.889], [7.499, 2.908, 12.313], [7.048, 4.171, 8.293], [6.962, 6.881, 12.437], [9.766, 10.467, 8.005], [9.038, 0.302, 10.412], [5.589, 8.306, 10.206], [4.017, 0.011, 10.172], [4.017, 1.507, 9.549], [3.414, 2.76, 10.34], [9.545, 6.861, 11.922], [3.003, 5.303, 5.46], [2.064, 6.485, 7.624], [8.83, 0.192, 11.983], [8.942, 3.455, 12.937], [1.703, 3.889, 9.171], [4.141, 6.206, 12.839], [3.913, 1.186, 6.733], [8.213, 7.703, 11.683], [6.208, 3.521, 9.521], [6.444, 3.491, 13.452], [9.82, 5.98, 17.539], [9.46, 9.825, 6.515], [5.025, 4.537, 9.828], [7.665, 1.368, 8.346], [1.809, 9.397, 6.256], [8.043, 7.697, 10.081], [6.841, 5.403, 7.238], [6.835, 9.361, 8.265], [8.249, 9.206, 12.294], [0.574, 3.361, 10.139], [6.793, 7.977, 9.12], [0.389, 10.054, 5.731], [3.007, 0.001, 6.023], [6.641, 7.687, 16.269], [3.948, 2.685, 6.014], [3.347, 4.271, 9.442], [1.074, 7.456, 8.459], [0.328, 6.162, 5.694], [9.141, 1.09, 9.021], [9.542, 6.713, 6.572], [8.047, 8.56, 15.992], [3.537, 4.511, 7.787], [4.849, 9.797, 12.431], [4.896, 0.941, 14.412], [10.46, 4.747, 10.798], [3.166, 1.264, 8.178], [1.465, 8.93, 7.819], [2.542, 0.74, 12.926], [3.267, 8.134, 11.267], [2.218, 7.992, 5.494], [10.272, 0.456, 12.718], [3.868, -0.038, 13.556], [8.254, 5.712, 6.458], [0.985, 2.386, 11.405], [6.946, 0.243, 7.395], [1.088, 1.451, 12.697], [9.992, 8.348, 22.843], [2.988, 1.851, 21.274], [8.237, 4.255, 23.269], [8.241, 0.441, 21.754], [9.986, 1.853, 21.271], [4.739, 0.441, 21.757], [3.027, 7.913, 15.842], [8.181, 0.663, 19.609], [2.988, 7.099, 21.258], [1.24, 9.493, 23.275], [9.944, 8.594, 17.59], [8.243, 9.497, 23.275], [9.99, 4.572, 21.455], [6.491, 8.35, 22.847], [6.489, 9.826, 21.465], [1.242, 5.687, 21.737], [8.558, 3.158, 18.912], [8.239, 5.943, 19.611], [4.737, 9.496, 23.28], [3.117, 8.844, 17.554], [9.995, 7.099, 21.255], [2.99, 3.104, 22.856], [6.489, 3.108, 22.851], [8.238, 1.811, 23.226], [2.815, 1.984, 18.974], [9.988, 3.105, 22.853], [9.991, 9.826, 21.459], [1.444, 6.388, 15.931], [3.139, 7.54, 19.191], [8.087, 4.773, 17.911], [4.741, 1.809, 23.231], [9.823, 5.426, 14.617], [6.325, 7.524, 19.254], [1.24, 0.44, 21.753], [10.045, 1.853, 19.161], [1.239, 5.934, 19.448], [1.24, 7.051, 23.213], [9.973, 7.319, 19.179], [1.24, 4.249, 23.271], [1.459, 4.895, 17.715], [4.883, 5.128, 15.383], [4.729, 8.56, 19.711], [6.49, 4.572, 21.449], [8.243, 7.057, 23.208], [6.485, 1.852, 21.27], [2.992, 4.569, 21.457], [4.791, 4.879, 17.484], [8.241, 5.69, 21.735], [0.984, 3.226, 18.929], [4.741, 4.254, 23.271], [8.201, 8.5, 19.348], [2.99, 8.348, 22.845], [1.245, 0.67, 19.646], [8.208, 9.816, 17.778], [1.236, 1.806, 23.228], [4.792, 5.974, 19.485], [3.321, 9.259, 14.468], [7.663, 1.288, 12.362], [6.492, 7.102, 21.256], [1.258, 8.476, 19.298], [3.2, 3.798, 18.026], [2.425, 0.976, 17.413], [9.94, 0.595, 17.601], [6.951, 1.006, 17.351], [4.744, 7.056, 23.208], [6.573, 6.332, 17.428], [6.59, 1.979, 19.095], [2.99, 9.824, 21.462], [5.093, 2.865, 16.428], [4.73, 1.34, 19.438], [4.74, 5.688, 21.736], [1.254, 9.881, 17.726], [7.908, 3.807, 16.086], [6.323, 8.756, 17.565], [1.556, 6.361, 12.341], [5.857, 5.93, 13.86], [0.316, 3.69, 16.435], [8.115, 1.508, 14.906], [10.034, 8.225, 14.026], [1.182, 8.917, 15.898], [0.839, 2.425, 14.024], [6.41, 2.067, 15.392], [9.755, 3.466, 14.789], [6.247, 3.902, 18.502], [7.32, 6.451, 15.087], [3.276, 6.29, 17.478], [5.224, 7.682, 15.433], [10.121, 7.406, 15.592]]}, "run_times": ["melt and quench of 2 cells with the learned potential PET-MAD, 64 runs (160 atoms): 1,976 to 4,891 s each on 4 vCPUs (AMD EPYC, Intel Xeon).", "r²SCAN relaxation, 128 runs (160 atoms): 357 to 4,882 s each on 16 vCPUs (AMD EPYC, Intel Xeon).", "HSE06 single point, 4 runs (160 atoms): 571 to 777 s each on 16 vCPUs (AMD EPYC)."]}